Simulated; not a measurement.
{"formula": "YHfRu2", "space_group": "P4/mmm", "property": "plasma frequency and Fermi velocity", "method": {"name": "r²SCAN", "program": "The DFT code and BoltzTraP2 26.3.1", "known_error": "In our tests on 28 metals, its plasma frequencies missed the measured ones by 13% in the median and were mostly too high, most of all in the magnets Fe and FeSn, at 1.7 and 2.6 times the measured."}, "notes": ["BoltzTraP2 interpolated the bands from 256 irreducible k-points. The sums over the Fermi surface are at 300 K, without spin–orbit coupling. The plasma frequency is Drude's, unscreened. All electrons are taken to have one mean free path λ, which isn't calculated. Correlations that make electrons heavier are left out."], "caution": "The crystal's structure or ground state is in some doubt; see the notes after the results.", "values": {"plasma_frequency_eV": 5.75, "rms_fermi_velocity_1e5_m_per_s": 7.66, "resistivity_times_mean_free_path_1e-16_ohm_m2": 11.8, "lowest_plasma_frequency_eV": 5.61, "highest_plasma_frequency_eV": 5.82, "resistivity_times_mean_free_path_along_best_axis_1e-16_ohm_m2": 11.5, "resistivity_times_mean_free_path_along_worst_axis_1e-16_ohm_m2": 12.3}, "structure": {"cell": {"a": 3.288, "c": 6.701}, "sites": [["Y", "1a", 0, 0, 0], ["Hf", "1b", 0, 0, 0.5], ["Ru", "2h", 0.5, 0.5, 0.2706]], "relaxed_in": "r²SCAN", "starting_structure": "a calculated one from the Alexandria database"}, "ground_state": {"method": "r²SCAN", "program": "dft", "energy_above_hull_meV_per_atom": 6, "magnetic_order": "none"}, "notes_on_the_results": {"notes": ["The plasma frequency is 5.82 eV in the ab plane and 5.61 along c, with a root mean square of 5.75. On their own k-mesh, these sums have 0.39 states per eV and atom at the Fermi level.", "The resistivity times λ is 11.5 × 10⁻¹⁶ Ω m² in the ab plane and 12.3 along c, with a harmonic mean of 11.8.", "The remaining notes are on the crystal's structure and ground state.", "Learned potentials relaxed some other structures of this formula and put them higher, and DFT didn't calculate them, so one may still be lower."]}, "run_times": {"this_property": ["r²SCAN single point with band energies, 3 runs (4 atoms, 576 k-points): from 8 s (bands at 105 k-points) to 17 s (bands at 320 k-points) on 4 vCPUs (AMD EPYC), summing to 37 s.", "BoltzTraP2, band interpolation and Boltzmann transport, 2 runs (4 atoms, 4 bands): 10 s (256 irreducible k-points) and 12 s (105 irreducible k-points) on 4 vCPUs (AMD EPYC).", "Together these used 3.9 vCPU-minutes."]}}